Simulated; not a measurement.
{"formula": "NaTlCO3", "space_group": "C2/m", "property": "band gap", "method": {"name": "HSE06, without phonons or spin–orbit coupling, but for the values that name the coupling", "program": "dft", "known_error": "In our tests on 56 compounds of Tl, Pb or Bi, HSE06 without spin–orbit coupling missed the measured gap by 0.5 eV on average, and was usually too wide."}, "notes": ["The change that spin–orbit coupling makes to the gap is from HSE06 made self-consistent with it.", "In our tests on 16 gaps under 4 eV, HSE06 with the coupling was 0.2 eV narrower than measured on average, and it can be 1 eV narrower in an ionic crystal.", "Coordinates of k are in the reciprocal axes of the conventional cell."], "values": {"band_gap_eV": 2.9, "gap_type": "indirect", "valence_top_at": "zone-boundary point k = (0.5, 0.5, −0.5)", "conduction_bottom_at": "zone-boundary point k = (1, 0, 0)", "least_direct_gap_eV": 3.5, "least_direct_gap_at": "zone-boundary point k = (1, 0, 0)", "band_gap_with_spin_orbit_eV": 2.71, "least_direct_gap_with_spin_orbit_eV": 3.3}, "structure": {"cell": {"a": 10.889, "b": 5.606, "c": 6.404, "beta": 120.01}, "sites": [["Na", "4i", 0.1629, 0, 0.2941], ["Tl", "4i", 0.4555, 0, 0.2125], ["C", "4i", 0.1483, 0, 0.7288], ["O", "4i", 0.0899, 0, 0.8609], ["O", "8j", 0.178, 0.1982, 0.6604]], "relaxed_in": "r²SCAN", "starting_structure": "a calculated one, made by putting other elements into a structure from the Materials Project or the Crystallography Open Database and relaxing it with the learned potential PET-OMat"}, "ground_state": {"method": "r²SCAN", "program": "dft", "energy_above_hull_meV_per_atom": 21, "band_gap_eV": 2.37, "band_gap_with_spin_orbit_eV": 2.17, "magnetic_order": "none"}, "run_times": {"this_property": ["HSE06 single point with band energies, 2 runs (12 atoms): 6 s (3×3×3 k-mesh, bands at 2 k-points) and 20 s (48 k-points, bands at 5 k-points) on 16 vCPUs.", "HSE06+SOC single point with band energies (12 atoms, 3×3×3 k-mesh, bands at 2 k-points): 56 s on 16 vCPUs (Intel Xeon).", "Together these used 22 vCPU-minutes."]}}